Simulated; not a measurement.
{"formula": "LaPd2SnP", "space_group": "P4/nmm", "property": "electric field gradients and quadrupole couplings", "method": {"name": "r²SCAN", "program": "dft", "known_error": "In our tests on 74 crystals, 83 quadrupole couplings of various elements lay typically 10% from the measured ones, and within 25% four times in five, though small ones can be far off."}, "notes": ["The gradients are for atoms at rest. Vzz is the tensor's principal value of largest size. A coupling is the size of eQVzz/h, for the isotope's tabulated quadrupole moment Q (Stone, IAEA, INDC(NDS)-0833, 2021). A site's number counts its element's sites in the structure's order.", "Spin–orbit coupling is left out, which can move the gradients at and beside Sn. In our tests it moved some heavy elements' by next to nothing, and Bi's in Bi₂Se₃ by over half."], "caution": "Some of these results are doubtful; see the notes after them.", "values": {"sites": {"La": {"Vzz_1e21_V_per_m2": 5.05, "asymmetry": 0.0, "Vzz_axis": "along c", "isotope": "139La", "quadrupole_coupling_size_MHz": 25.2, "highest_NQR_line_MHz": 5.39}, "Pd1": {"Vzz_1e21_V_per_m2": null}, "Pd2": {"Vzz_1e21_V_per_m2": null}, "Sn": {"Vzz_1e21_V_per_m2": -14.3, "asymmetry": 0.0}, "P": {"Vzz_1e21_V_per_m2": 0.99, "asymmetry": 0.0}}}, "structure": {"origin_choice": 2, "cell": {"a": 4.287, "c": 10.894}, "sites": [["La", "2c", 0.25, 0.25, 0.2194], ["Pd", "2a", 0.75, 0.25, 0], ["Pd", "2c", 0.25, 0.25, 0.6575], ["Sn", "2b", 0.75, 0.25, 0.5], ["P", "2c", 0.25, 0.25, 0.8752]], "relaxed_in": "r²SCAN", "starting_structure": "a calculated one from the Open Quantum Materials Database"}, "ground_state": {"method": "r²SCAN", "program": "dft", "energy_above_hull_meV_per_atom": 60, "magnetic_order": "none"}, "notes_on_the_results": {"notes": ["In 10²¹ V/m², Vzz comes out as +0.99 (asymmetry 0.00) at Pd1 and −6.6 (asymmetry 0.00) at Pd2. That isn't given as a value, since it's what is left of large parts that cancel, on which our codes have disagreed.", "At Sn and P, a coarser mesh of k-points may change the gradient by up to a quarter, or by 0.04 × 10²¹ V/m² where it is small."]}, "run_times": {"this_property": ["r²SCAN single point with electric field gradients, 2 runs (10 atoms): 11 s (968 k-points) and 20 s (1,960 k-points) on 16 vCPUs (AMD EPYC)."]}}